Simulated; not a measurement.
{"formula": "Na2Cr2SnSe6", "space_group": "C2/m", "property": "electric field gradients and quadrupole couplings", "method": {"name": "r²SCAN", "program": "dft", "known_error": "In our tests on 74 crystals, none a known magnet or with a U, 83 quadrupole couplings lay typically 10% from the measured ones, but small ones can be far off, and in four salts with nearly degenerate d orbitals Fe's Mössbauer splittings were mostly 1.6 to 3 times too large."}, "notes": ["The gradients are for atoms at rest. Vzz is the tensor's principal value of largest size. A coupling is the size of eQVzz/h, for the isotope's tabulated quadrupole moment Q (Stone, IAEA, INDC(NDS)-0833, 2021). A site's number counts its element's sites in the structure's order.", "Spin–orbit coupling is left out, which can move the gradients at and beside Sn. In our tests it moved some heavy elements' by next to nothing, and Bi's in Bi₂Se₃ by over half.", "The gradients are those of the magnetic state, whose order, uneven filling of the orbitals or slight distortion can give a site a gradient or an asymmetry that the structure's symmetry forbids. Where it makes a site's atoms differ, the largest is given. An NQR line leaves out the hyperfine field of that order, which would split it.", "The remaining notes are on the crystal's structure and ground state.", "With spin–orbit coupling a gap in r²SCAN is usually too narrow, so it needn't be nearer the real one than the gap without.", "r²SCAN can choose the wrong magnetic order, or give one to a crystal that really has none."], "caution": "The crystal's structure or ground state is in some doubt; see the notes after the results.", "structure": {"cell": {"a": 6.502, "b": 11.361, "c": 7.313, "beta": 106.62}, "sites": [["Na", "4g", 0, 0.1621, 0], ["Cr", "4h", 0, 0.3321, 0.5], ["Sn", "2c", 0, 0, 0.5], ["Se", "4i", 0.2802, 0, 0.2935], ["Se", "8j", 0.2403, 0.1754, 0.7047]], "relaxed_in": "r²SCAN", "starting_structure": "a calculated one from the Alexandria database"}, "values": {"sites": {"Na": {"Vzz_1e21_V_per_m2": -0.33, "asymmetry": 0.21, "Vzz_axis": "at 42° to its shortest bond (to Se)", "isotope": "23Na", "quadrupole_coupling_size_MHz": 0.827, "highest_NQR_line_MHz": 0.417}, "Cr": {"Vzz_1e21_V_per_m2": 0.33, "asymmetry": 0.28, "isotope": "53Cr", "quadrupole_coupling_size_MHz": 1.2, "highest_NQR_line_MHz": 0.609}, "Sn": {"Vzz_1e21_V_per_m2": -4.74, "asymmetry": 0.13}, "Se1": {"Vzz_1e21_V_per_m2": 12.8, "asymmetry": 0.35}, "Se2": {"Vzz_1e21_V_per_m2": 9.05, "asymmetry": 0.59}}}, "ground_state": {"method": "r²SCAN", "program": "dft", "energy_above_hull_meV_per_atom": 0, "magnetic_order": "antiferromagnetic"}, "notes_on_the_results": {"notes": ["The remaining notes are on the crystal's structure and ground state.", "The ground state's band edges weren't searched for again with spin–orbit coupling, so its gap with that may be too wide.", "Without a U, the gap in r²SCAN of a compound with moments on an open d shell can be several times too narrow."]}, "run_times": {"this_property": ["r²SCAN single point with electric field gradients (22 atoms, 80 k-points, spin-polarised): 43 s on 16 vCPUs (Intel Xeon)."]}}